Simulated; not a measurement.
{"formula": "HfRhGa", "space_group": "P-62m", "property": "orbital make-up of the electronic states", "method": {"name": "r²SCAN, with Löwdin's projections of the states", "program": "our DFT code", "known_error": "In our tests on 61 crystals, our DFT code and VASP agreed within 0.05 eV on a centre and 1 point on a share nine times in ten, but another choice of orbitals often changes a share by 10 to 60% of itself, and typically moves a centre by 0.1 eV, or by 0.3 for an early metal's d and 0.7 for a metal's p."}, "notes": ["Our DFT code projects the states on free atoms' orbitals, made orthogonal by Löwdin's method, and our own script averages over energy, so counts and shares are approximate.", "A shell's centre is the mean energy of the middle 80% of its filled states, over all its element's atoms, and its marks are the means around their 10% and 90% points. Its count includes its share of the bonds, so a formally empty shell has one too.", "Energies are from the Fermi level, and states are counted down to −12 eV, or −17 for Hf 5d, Ga 4s and Ga 4p. A shell may have gaps between its marks, so its centre is a mean and needn't be a level. Weight in a distant band can pull a mark far out, and the centre too.", "Densities of states are of both spins, and are converged to about 5%, except beside narrow peaks and in dips. Those at the Fermi level are averaged over about 0.1 eV, so beside a steep edge they take in its tail.", "The rest of the states lies in shells that aren't named, such as most elements' outer s, or in no orbital, as between the atoms. Most metals' empty p shells aren't projected on, so their neighbours' counts and shares take in part of that weight.", "These states are calculated without spin–orbit coupling, which would split Hf 5d."], "values": {"filled_shells": {"Hf 5d": {"electrons_per_atom": 2.9, "centre_eV": -2.67, "lower_mark_eV": -6.0, "upper_mark_eV": -0.4}, "Rh 4d": {"electrons_per_atom": 8.3, "centre_eV": -3.01, "lower_mark_eV": -4.5, "upper_mark_eV": -1.5}, "Ga 4s": {"electrons_per_atom": 1.1, "centre_eV": -7.03, "lower_mark_eV": -8.9, "upper_mark_eV": -2.6}, "Ga 4p": {"electrons_per_atom": 2.3, "centre_eV": -3.03, "lower_mark_eV": -6.3, "upper_mark_eV": -0.4}}, "states_at_the_fermi_level_per_eV_per_atom": 0.7, "mean_states_per_eV_per_atom_in_ranges_from_the_fermi_level": {"−1.5 to 0 eV": 0.58, "−0.3 to 0 eV": 0.68, "0 to 0.3 eV": 0.42, "0 to 1.5 eV": 0.42}, "shares_at_the_fermi_level_percent": {"Hf 5d": 34, "Rh 4d": 30, "Ga 4p": 29, "Ga 4s": 1, "the rest": 6}, "states_at_the_fermi_level_per_eV_per_atom_of_its_element": {"Hf 5d": 0.7, "Rh 4d": 0.63, "Ga 4s": 0.025, "Ga 4p": 0.61}}, "structure": {"cell": {"a": 7.28, "c": 3.237}, "sites": [["Hf", "3f", 0.3894, 0, 0], ["Rh", "1a", 0, 0, 0], ["Rh", "2d", "1/3", "2/3", 0.5], ["Ga", "3g", 0.7239, 0, 0.5]], "relaxed_in": "r²SCAN", "starting_structure": "a calculated one from the Materials Project"}, "ground_state": {"method": "r²SCAN", "program": "our DFT code", "energy_above_hull_meV_per_atom": 0, "magnetic_order": "none"}, "notes_on_the_results": {"notes": ["Within 1.5 eV of the Fermi level the density of states, per eV and atom and averaged over about 0.1 eV, is highest (0.79) at −0.85 eV. It stays above half of that from −1.23 to +0.18 eV. Within 1.5 eV of the Fermi level it is lowest (0.24) at +0.90 eV."]}, "run_times": {"this_property": ["Our DFT code, r²SCAN single point with density of states (9 atoms, 396 k-points, 2,420-point k-mesh for the density of states): 28 s on 16 vCPUs (AMD EPYC)."]}}